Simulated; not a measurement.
{"formula": "Rb7NbAs4", "space_group": "Pmn2_1", "property": "band gap", "method": {"name": "HSE06, without phonons or spin–orbit coupling, but for the values that name the coupling", "program": "dft", "known_error": "In our tests on 150 semiconductors to which it gave 1 to 4 eV, HSE06 missed the measured gap by 0.3 eV on average, and was up to about 1 eV too narrow in ionic ones."}, "notes": ["Coordinates of k are in the reciprocal axes of the conventional cell."], "structure": {"cell": {"a": 10.504, "b": 9.487, "c": 8.528}, "sites": [["Rb", "2a", 0, 0.0385, 0], ["Rb", "2a", 0, 0.3439, 0.2059], ["Rb", "2a", 0, 0.9107, 0.4694], ["Rb", "4b", 0.208, 0.5337, 0.4896], ["Rb", "4b", 0.2116, 0.1675, 0.6647], ["Nb", "2a", 0, 0.6787, 0.8676], ["As", "2a", 0, 0.423, 0.7921], ["As", "2a", 0, 0.6868, 0.1591], ["As", "4b", 0.199, 0.8068, 0.7747]], "relaxed_in": "r²SCAN+rVV10", "starting_structure": "a measured one from the Crystallography Open Database"}, "values": {"band_gap_eV": 1.59, "gap_type": "indirect", "valence_top_at": "zone-boundary point k = (0, 0.5, 0)", "conduction_bottom_at": "Γ", "least_direct_gap_eV": 1.66, "least_direct_gap_at": "zone-boundary point k = (0, 0.5, 0)", "band_gap_with_spin_orbit_eV": 1.58}, "measured": ["Measured: band gap 1.8 eV."], "ground_state": {"method": "r²SCAN+rVV10", "program": "dft", "energy_above_hull_meV_per_atom": 0, "band_gap_eV": 1.32, "magnetic_order": "none"}, "notes_on_the_results": {"notes": ["The gap with spin–orbit coupling is HSE06's, less the 0.01 eV that the coupling takes from the gap in r²SCAN on this structure."]}, "run_times": {"this_property": ["HSE06 single point with band energies (24 atoms, 12 k-points, bands at 7 k-points): 45 s on 32 vCPUs (AMD EPYC).", "r²SCAN single point, 2 runs (24 atoms): 24 s (3×3×3 k-mesh) and 85 s (54 k-points) on 4 vCPUs.", "r²SCAN single point with band energies, 3 runs (24 atoms, 3×3×3 k-mesh): from 40 s (bands at 7 k-points) to 3.6 min (bands at 48 k-points) on 4 vCPUs, summing to 6.3 min.", "r²SCAN+SOC single point with band energies (24 atoms, 3×3×3 k-mesh, with a search for the band edges over many further k-points): 4.2 min on 16 vCPUs (AMD EPYC).", "Together these used 2.0 vCPU-hours.", "Of these, the runs added for a study of the band edges with spin–orbit coupling (methods run: r²SCAN, r²SCAN+SOC) used 99 vCPU-minutes.", "A calculation may also rest on runs that weren't added for it."]}}